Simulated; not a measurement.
{"property": "binding of a point defect to a dislocation", "host": "Ge", "host_structure": "diamond-cubic", "dislocation": "30° Shockley partial", "burgers_vector": "1/6⟨112⟩, 2.32 Å long", "line": "⟨110⟩", "glide_plane": "{111}", "form": "glide set, with its core atoms paired along the line", "defect": "As in place of Ge", "series": ["Substitutes for Ge, and its vacancy, at the 30° Shockley partial in Ge, by defect", "As in place of Ge at the dislocations of Ge, by dislocation", "Substitutional As at the 30° Shockley partial in diamond-cubic elements, by host"], "definition": "The defect's energy in the perfect crystal less that at its best place found at the core, each over the same cell without it, so that a positive value means attraction. The defect is defined by the atoms added and removed, and may take any shape. The main value has the Fermi level at the middle of each method's own gap, and on each side the charge that HSE06 makes stable there, among those found. The cores' own bands keep their filling.", "cell": "A periodic cell of 576 atoms, 16.1 Å long along the line, has two straight dislocations of opposite sign, joined by a ribbon of intrinsic stacking fault. Each lies 19 Å from the nearest other, and the cell was strained to cancel its mean stress, except along the line. One dislocation takes the defect.", "method": "Plane-wave PAW DFT in our DFT code, at 0 K, with no vibrations or spin–orbit coupling. Every run has a cutoff of 330 eV (the middle of its fade, and below the program's default for many elements), with our DFT code's larger frozen core for Ge, and Gaussian smearing of 0.01 eV. r²SCAN relaxed the structures, at its own lattice. The values in HSE06 and a dielectric-dependent r²SCAN hybrid (5.6% exact exchange, which is 1/ε∞ in r²SCAN) are single points on those. Each supercell's energy follows our DFT code's search for lower electronic states, magnetic ones included. The reference is a perfect supercell of 576 atoms with the same length along the line. Forces are under 0.02 eV/Å, at the k-point (¼, ¼, ¼). Charged cells have Kumagai and Oba's correction, with r²SCAN's static permittivity (a mean of 17.7), and the two cells are aligned by the potential at the atoms farthest from the cores. A charge counts only where our own test finds its carriers bound to the defect, and not spread through the cell or along a core. A carrier that only a hybrid's own relaxation would trap is missed.", "search": "At the core the learned potential PET-MAD made 79 relaxations, from unlike sites and from random leaps. At each charge of the main search another learned potential relaxed 59 starts. DFT relaxed 15 structures: the lowest of those and some sites picked for their strain or bonding, and at other charges its own lowest and some with a bond opened. The perfect crystal was searched likewise, with 3 in DFT.", "known_errors": "This kind of calculation missed its small check against measurements. In Si, r²SCAN binds neutral O 44% and neutral B 90% more strongly than measured, and neutral Au 53% more weakly, though measurements average over sites. A weaker check of sites, mostly against images of nitride alloys, passed with 9 of 10: in eight cases in GaN, AlN and diamond (four from one experiment) r²SCAN puts the solute on the observed side of the core, as its size alone would, and in GaN it picks the dislocation that gathers more Al, but not the one that gathers more Mg. Binding energies in other hosts, and the charge levels, are unchecked. In 15 repeats, a cell with 1.8 times the atoms changed r²SCAN's binding by 0.025 eV (3%) on average, and by up to 0.08 eV (20%) for a charged dopant in GaAs. In 5, a longer line changed it by 0.016 eV (1%) on average. In 29 random cases, two searches from different seeds, one twice as wide and neither with exchanges of atoms, gave main values within 0.05 eV in 25. For a vacancy and an interstitial in SiC they differed by 0.6 and 0.7 eV (19 and 66%). In 6 cases the energy at some charge differed by over 0.1 eV, so the other charges and the levels are less sure. On 67 bindings in 14 semiconductors, r²SCAN in VASP differed by 0.024 eV (2%) on average, and at most by 0.18 eV (43%), for Cu in InP. That leaves out five in which VASP ended in another spin state, and those in which it gave no value. In 58 tests of r²SCAN, PBEsol and RPBE on small cells, these settings gave forces within 0.5% of those at 600 eV with the default cores.", "doubts": ["Some of these results are doubtful; see the notes after them."], "charge": {"at_the_core": 1, "in_the_perfect_crystal": 1}, "binding_energy_eV": {"r²SCAN": 0.17, "HSE06": 0.18, "dielectric-dependent r²SCAN hybrid": 0.17}, "agreement": "All find attraction. They span 0.01 eV, or 6% of their mean size.", "by_charge": {"+1": {"r²SCAN at the core": "4 Ge at 2.45–2.50 Å, 0.0 μB", "r²SCAN in the perfect crystal": "4 Ge at 2.50–2.51 Å, 0.0 μB", "binding_eV": {"r²SCAN": 0.17, "HSE06": 0.18}}, "0": {"r²SCAN at the core": "leaves electrons in a band", "r²SCAN in the perfect crystal": "leaves electrons in a band"}, "−1": {"r²SCAN at the core": "3 Ge at 2.42–2.46 Å, 0.0 μB, but not stable while the clean core is neutral, so the core itself may hold these carriers", "r²SCAN in the perfect crystal": "leaves electrons in a band"}, "−3": {"r²SCAN at the core": "leaves electrons in a band", "r²SCAN in the perfect crystal": "not calculated"}}, "charge_levels": {"about": "Transitions between the charges that count, in eV above the perfect crystal's valence edge, so with no shallow, hydrogen-like ones. HSE06 has only the charges that r²SCAN makes stable in or near its gap, at the core or in the crystal. The core's are given only within the window in which the clean core stays neutral, as judged by the clean array's bands and by opening a bond to trap two carriers.", "r²SCAN": {"crystal's_gap": 0.34, "in_the_perfect_crystal": "none found", "window": [0.09, 0.23], "at_the_core": "none found", "binding_eV_with_the_Fermi_level_at_the_window's_ends": [0.17, 0.17]}, "HSE06": {"crystal's_gap": 0.77, "in_the_perfect_crystal": "none found", "window": [0.11, 0.61], "at_the_core": "none found", "binding_eV_with_the_Fermi_level_at_the_window's_ends": [0.18, 0.22]}}, "by_place": {"about": "r²SCAN's binding at each unlike place that it relaxed, with the charge +1 there and in the perfect crystal.", "columns": ["x from the core's middle (Å)", "y", "the clean site's volume (% over the crystal's)", "nearest atoms", "binding (eV)"], "rows": [[-1.1, 4.2, -4.8, "4 Ge at 2.45–2.50 Å", 0.17], [0.1, 1.0, 1.7, "4 Ge at 2.44–2.62 Å", 0.17], [0.1, 1.0, 2.3, "4 Ge at 2.45–2.63 Å", 0.16], [2.3, -0.1, 0.4, "4 Ge at 2.44–2.55 Å", 0.13], [-1.9, 0.0, 8.5, "4 Ge at 2.53–2.54 Å", 0.02], [11.2, -9.2, 0.1, "4 Ge at 2.50–2.51 Å", 0.0, "between the dislocations"]]}, "structures_in_r²SCAN": {"about": "Of the main states. Atoms are given in Å from the guest, with z along the line, and at the core y normal to {111}. The crystal's nearest neighbours are 2.46 Å apart. A Löwdin charge depends on its basis, and suits only a comparison of the two places.", "clean_core": {"period_ang": 8.03, "in_8.03_ang_of_line": {"rings_of_3_4_5_or_7_atoms": {"5": 3}, "atoms_without_their_four_usual_neighbours": {}}, "shortest_and_longest_bonds_ang": {"Ge–Ge": [2.41, 2.57]}, "least_and_greatest_bond_angle_deg": [90, 126]}, "at_the_core": {"ang_from_the_core's_middle": 4.3, "side": "the extra half-plane's (compressed)", "clean_site's_Voronoi_volume_percent_over_the_crystal's": -4.8, "clean_site's_neighbours": {"Ge": 4}, "electron's_potential_energy_at_the_clean_site_over_the_far_atoms'_eV": 0.17, "nearest_atoms": "4 Ge at 2.45–2.50 Å", "ang_off_its_site": 0.01, "host_atoms_that_moved_over_0.3_bonds": 0, "Lowdin_charge_e": 0.1, "moment_added_to_the_cell_muB": 0.0, "charge_correction_eV": 0.04, "atoms": ["As 0.00 0.00 0.00", "Ge 0.00 2.45 0.01", "Ge 1.21 -0.91 1.94", "Ge -2.27 -1.00 0.18", "Ge 1.18 -0.91 -2.01", "Ge 1.21 -3.26 1.23", "Ge 1.14 -3.26 -1.32", "Ge -3.39 -0.17 -1.85", "Ge -1.15 3.13 -2.03", "Ge 2.35 3.13 -0.12", "Ge 3.50 -0.09 1.78", "Ge -1.15 3.13 2.07", "Ge 0.04 -0.16 4.01", "Ge 0.04 -0.16 -4.04", "Ge -3.40 -0.16 2.20", "Ge 3.48 -0.10 -2.18", "Ge -2.18 -3.48 0.31"]}, "in_the_perfect_crystal": {"nearest_atoms": "4 Ge at 2.50–2.51 Å", "ang_off_its_site": 0.0, "host_atoms_that_moved_over_0.3_bonds": 0, "Lowdin_charge_e": 0.08, "moment_added_to_the_cell_muB": 0.0, "charge_correction_eV": 0.04, "atoms": ["As 0.00 0.00 0.00", "Ge 0.00 2.50 0.00", "Ge -2.36 -0.84 0.00", "Ge 1.18 -0.84 -2.05", "Ge 1.18 -0.84 2.05", "Ge 1.15 -3.30 -2.00", "Ge 3.50 0.01 -2.00", "Ge 2.34 3.28 0.00", "Ge -2.31 -3.30 0.00", "Ge 3.50 0.01 2.00", "Ge 1.15 -3.30 2.00", "Ge -3.48 0.01 2.03", "Ge -1.17 3.28 2.03", "Ge -3.48 0.01 -2.03", "Ge -1.17 3.28 -2.03", "Ge -0.02 0.01 -4.03", "Ge -0.02 0.01 4.03"]}}, "notes_on_the_results": {"doubts": ["Our DFT code warned of gap_may_close in HSE06 and the dielectric-dependent r²SCAN hybrid."]}, "run_times": ["r²SCAN relaxation of the host alone in the dipole's cell, with a search for lower electronic states, in our DFT code (576 atoms): 397 s on 32 vCPUs (AMD EPYC).", "a search of a defect's sites and shapes, with the learned potential PET-MAD, 2 runs (576 atoms): 158 to 301 s each on 16 vCPUs (AMD EPYC).", "r²SCAN relaxation of the defect in the dipole's cell, with a search for lower electronic states, in our DFT code, 14 runs (576 atoms): 581 to 2,270 s each on 32 vCPUs (AMD EPYC).", "relaxations with a learned potential, and not DFT, 7 runs (576 atoms): 3 to 10 s each on one shared H100.", "r²SCAN relaxation of the defect in the dipole's cell, with a search for lower electronic states, in our DFT code (576 atoms): 33 s on one H100.", "r²SCAN relaxation of the host after the guest has left, in the dipole's cell, with a search for lower electronic states, in our DFT code (576 atoms): 2,013 s on 32 vCPUs (AMD EPYC).", "r²SCAN relaxation of the host after the guest has left, in the dipole's cell, with a search for lower electronic states, in our DFT code (576 atoms): 34 s on one H100.", "HSE06 single point of the defect in the dipole's cell, with a search for lower electronic states, in our DFT code, 2 runs (576 atoms): 56 to 58 s each on one H100.", "HSE06 single point of the host alone in the dipole's cell, with a search for lower electronic states, in our DFT code (576 atoms): 48 s on one H200.", "r²SCAN relaxation of carriers that the clean core traps, in the dipole's cell, with a search for lower electronic states, in our DFT code, 2 runs (576 atoms): 408 to 462 s each on 32 vCPUs (AMD EPYC).", "dielectric-dependent r²SCAN hybrid single point of the defect in the dipole's cell, with a search for lower electronic states, in our DFT code (576 atoms): 65 s on one H200.", "dielectric-dependent r²SCAN hybrid single point of the host alone in the dipole's cell, with a search for lower electronic states, in our DFT code (576 atoms): 66 s on one H200.", "r²SCAN relaxation of the host alone in the perfect supercell, with a search for lower electronic states, in our DFT code (576 atoms): 359 s on 32 vCPUs (AMD EPYC).", "r²SCAN relaxation of the defect in the perfect supercell, with a search for lower electronic states, in our DFT code, 3 runs (576 atoms): 615 to 1,296 s each on 32 vCPUs (AMD EPYC).", "HSE06 single point of the defect in the perfect supercell, with a search for lower electronic states, in our DFT code (576 atoms): 54 s on one H200.", "HSE06 single point of the host alone in the perfect supercell, with a search for lower electronic states, in our DFT code (576 atoms): 46 s on one H200.", "dielectric-dependent r²SCAN hybrid single point of the defect in the perfect supercell, with a search for lower electronic states, in our DFT code (576 atoms): 64 s on one H200.", "dielectric-dependent r²SCAN hybrid single point of the host alone in the perfect supercell, with a search for lower electronic states, in our DFT code (576 atoms): 62 s on one H200."]}